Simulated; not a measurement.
{"formula": "Nb3NiAl2N", "space_group": "Fd-3m", "property": "optical response and colour of a metal", "method": {"name": "r²SCAN", "program": "dft", "known_error": "In our tests on 21 metals, its reflectance near 633 nm missed the measured one by 4 percentage points in the median, but by 19 to 28 in copper, TiN and AuAl₂, and in an earlier test by 38 in VN."}, "notes": ["The spectrum is that of independent particles, without local fields or spin–orbit coupling. The free electrons' damping isn't calculated, but taken as 0.1 eV. The transitions between bands are smeared by 0.1 eV, and their lifetimes, which would smooth peaks and dips, are left out.", "A reflectance is a flat surface's at normal incidence, and the colour is that of its mirror reflection in daylight. They and ε are means over polarisations. The film is free-standing and has that mean ε, and the sunlight is AM1.5G. The sphere is far smaller than the wavelength, and a value for a range is a mean over photon energy.", "The lowest plasmon is taken as the first energy at which ε₁ rises through zero with an ε₂ under 2, or under 5 if that zero is sharp. The strongest peak of energy loss can lie far higher. Over 8 eV ε₁ often grazes zero, so the plasmon can be many eV wide, and another zero could have counted. Its energy hasn't been tested against measurement."], "values": {"unscreened_plasma_energy_of_free_electrons_eV": 1.65, "lowest_plasmon_eV": 19.57, "interband_onset_eV": null, "reflectance_percent": {"450 nm": 49, "550 nm": 50, "633 nm": 54, "650 nm": 54}, "permittivity_at_633_nm": {"ε1": 0.34, "ε2": 21}, "interband_ε2": {"0.5 eV": 75, "0.75 eV": 52, "1 eV": 43, "1.25 eV": 24, "1.5 eV": 31, "2 eV": 20, "3 eV": 15, "5 eV": 10}, "colour_CIELAB": {"L*": 76, "a*": 1, "b*": 2, "C*": 2}, "sunlight_absorbed_by_an_opaque_piece_percent": 43, "daylight_through_a_10_nm_film_percent": 24, "absorption_of_a_small_sphere_in_water_um2_per_um3": {"400 to 700 nm": 14, "700 to 1350 nm": 4.8}, "mean_interband_ε2_from_800_to_2500_nm": 42}, "structure": {"origin_choice": 2, "cell": {"a": 11.55}, "sites": [["Nb", "48f", 0.4378, 0.125, 0.125], ["Ni", "16c", 0, 0, 0], ["Al", "32e", 0.2073, 0.2073, 0.2073], ["N", "16d", 0.5, 0.5, 0.5]], "relaxed_in": "r²SCAN", "starting_structure": "a guess, made by putting other elements into another crystal's structure, and relaxing or resizing it with learned potentials"}, "ground_state": {"method": "r²SCAN", "program": "dft", "energy_above_hull_meV_per_atom": 0, "magnetic_order": "none"}, "notes_on_the_results": {"notes": ["The mean ε₁ first rises through zero at 0.74 eV, but with an ε₂ of 54 that is too damped to count as a plasmon. The lowest zero that is sharp, or has little loss, is the plasmon at 19.57 eV.", "The mean ε₂ of the transitions between bands is already over 1 at 0.3 eV, the lowest energy that is looked at, so no onset is given. A clear window, in which it stays under 1 just above the plasmon, is looked for only where the plasmon lies under 5 eV.", "The absorption of a small sphere of it in water has no strong, clear peak between 0.5 and 5 eV, but rises to 44 μm² per μm³ by 5 eV. The sphere's plasmon needs ε₁ near −3.5 and a small ε₂."]}, "run_times": {"this_property": ["r²SCAN single point with independent-particle optics (28 atoms, 6×6×6 k-mesh, 336 bands, k·p interpolation between the k-points): 7.2 min on 4 vCPUs (Intel Xeon)."]}}